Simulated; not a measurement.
{"formula": "Ti2Co4Ga3", "space_group": "P-3m1", "property": "magnetic moments under pressure", "method": {"name": "r²SCAN, from cells of slightly less and more volume with the shape and atoms relaxed, at 0 K", "program": "dft", "known_error": "In our tests of r²SCAN on three strongly magnetic metals, the net moment's fall with pressure was within 12% of the measured one in two of them, but three times too small in YFe₂, and in 29 crystals whose d ln m/d ln V was 1 or more, another meta-GGA found no magnetic order in half, and typically differed by a factor of two in the rest."}, "notes": ["The remaining notes are on the crystal's structure and ground state.", "r²SCAN puts the magnetic metals Cr, Fe and Co too low in energy beside many of their compounds, so one that has been made can seem unstable, most of all where that element is among its competing phases.", "r²SCAN can give a metal moments that are too large, or that the real one lacks, and can choose the wrong order."], "caution": "The crystal's structure or ground state is in some doubt; see the notes after the results.", "values": {"log_moment_slope_with_log_volume": 1.37, "hydrostatic_bulk_modulus_GPa": 158}, "structure": {"cell": {"a": 4.176, "c": 7.633}, "sites": [["Ti", "2d", "1/3", "2/3", 0.2122], ["Co", "2c", 0, 0, 0.3453], ["Co", "2d", "1/3", "2/3", 0.8914], ["Ga", "1a", 0, 0, 0], ["Ga", "2d", "1/3", "2/3", 0.5772]], "relaxed_in": "r²SCAN", "starting_structure": "a calculated one from the Alexandria database"}, "ground_state": {"method": "r²SCAN", "program": "dft", "energy_above_hull_meV_per_atom": 80, "magnetic_order": "ferromagnetic", "kind_of_order_is_decided_in_this_method": false}, "notes_on_the_results": {"notes": ["With 2% less and more volume (steps of 0.02 in ln V), and the shape and atoms relaxed, in the same magnetic order, the pressure changes by +3.26 and −3.04 GPa, which is a bulk modulus of 158 GPa. Each 1% of volume changes a by 0.34% and c by 0.31%.", "The integral of the spin density's size, which is 0.71 μB per atom, changes by −2.82% when squeezed and by +2.65% when stretched, so d ln m/d ln V is 1.37. The net moment changes by −0.126 and +0.072 μB per formula unit.", "The remaining notes are on the crystal's structure and ground state.", "The crystal's relaxation began in space group C2/m with 9 atoms in the primitive cell, and ended within 0.03 Å of the higher symmetry of space group P-3m1.", "The magnetic order is undecided, since the lowest states are too close to rank with confidence."]}, "run_times": {"this_property": ["r²SCAN relaxation in a fixed cell, 9 runs (9 atoms, 768 k-points, spin-polarised): from 21 s (3 steps) to 90 s (4 steps) on 16 vCPUs, summing to 9.1 min."]}}